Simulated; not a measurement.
{"formula": "C13H11NS2", "space_group": "P-1", "property": "spin–orbit splittings at the band edges", "method": {"name": "r²SCAN with spin–orbit coupling", "program": "dft", "known_error": "In our tests on 11 semiconductors with no atom heavier than tellurium, r²SCAN's split-off energies were typically 5% under the measured ones (in Carrier and Wei, arXiv:cond-mat/0403409), while its gaps are usually too narrow, and its spin splittings have had only one test against measurement (Sakano et al., arXiv:1205.3005)."}, "notes": ["The bands, and so the gap, were made self-consistent with spin–orbit coupling, with no atom moved.", "The crystal has an inversion, which with time reversal keeps every level twofold, so no band's spins are split.", "Coordinates of k are in the reciprocal axes of the conventional cell.", "The remaining notes are on the crystal's structure and ground state.", "In a crystal of molecules, the gap in r²SCAN+rVV10 was typically 35 to 45% narrower than by G₀W₀ in our tests."], "structure": {"cell": {"a": 7.208, "b": 8.328, "c": 9.958, "alpha": 108.48, "beta": 98.87, "gamma": 97.07}, "sites": [["C", "2i", 0.0962, 0.2629, 0.0286], ["C", "2i", 0.1009, 0.1361, 0.892], ["C", "2i", 0.1119, 0.0299, 0.7799], ["C", "2i", 0.2046, 0.442, 0.6888], ["C", "2i", 0.2168, 0.2937, 0.5754], ["C", "2i", 0.2221, 0.5989, 0.6697], ["C", "2i", 0.2482, 0.304, 0.4457], ["C", "2i", 0.2525, 0.6138, 0.537], ["C", "2i", 0.2676, 0.4637, 0.4227], ["C", "2i", 0.2983, 0.7861, 0.3999], ["C", "2i", 0.3032, 0.4843, 0.2927], ["C", "2i", 0.3215, 0.6471, 0.2806], ["C", "2i", 0.396, 0.8973, 0.1561], ["H", "2i", -0.0111, 0.2155, 0.0802], ["H", "2i", 0.0668, 0.3832, 0.015], ["H", "2i", 0.1307, 0.9384, 0.6813], ["H", "2i", 0.1843, 0.4317, 0.7916], ["H", "2i", 0.2028, 0.1707, 0.592], ["H", "2i", 0.2151, 0.7152, 0.7559], ["H", "2i", 0.2596, 0.1905, 0.3586], ["H", "2i", 0.2598, 0.9381, 0.168], ["H", "2i", 0.3086, 0.9144, 0.3932], ["H", "2i", 0.4343, 0.9145, 0.0592], ["H", "2i", 0.5085, 0.9746, 0.249], ["N", "2i", 0.2666, 0.7714, 0.5222], ["S", "2i", 0.333, 0.3074, 0.1478], ["S", "2i", 0.3802, 0.6698, 0.1229]], "relaxed_in": "r²SCAN+rVV10", "starting_structure": "a measured one from the Crystallography Open Database"}, "values": {"r²SCAN_gap_without_the_coupling_eV": 2.26, "r²SCAN_gap_with_the_coupling_eV": 2.26, "valence_top_at": "zone-boundary point k = (0.5, 0, −0.5)", "conduction_bottom_at": "zone-boundary point k = (0.5, 0, 0)", "valence_spin_splitting_meV": 0, "valence_spin_splitting_coefficient_α_eV_Å": 0, "conduction_spin_splitting_meV": 0, "conduction_spin_splitting_coefficient_α_eV_Å": 0}, "ground_state": {"method": "r²SCAN+rVV10", "program": "dft", "energy_above_hull_meV_per_atom": 260, "magnetic_order": "none"}, "notes_on_the_results": {"notes": ["Without the coupling, neither edge is a threefold level that lies clear of the other bands, so no split-off energy is given."]}, "run_times": {"this_property": ["r²SCAN single point, 2 runs (54 atoms): 8 s (24 k-points) and 23 s (96 k-points) on 16 vCPUs (AMD EPYC).", "r²SCAN single point with band energies, 3 runs (54 atoms, 24 k-points): from 14 s (bands at 30 k-points) to 20 s (bands at 85 k-points) on 16 vCPUs (AMD EPYC), summing to 51 s.", "r²SCAN+SOC single point with band energies (54 atoms, 24 k-points, with a search for the band edges over many further k-points): 25 s on 16 vCPUs (AMD EPYC).", "Together these used 29 vCPU-minutes."]}}